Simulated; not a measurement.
{"property": "capture of carriers at a defect's level", "host": "α-Al₂O₃", "formula": "Al2O3", "space_group": "R-3c", "defect": "P on a site of Al", "symbol": "P_Al", "level": "(-2/-3)", "series": ["Capture at the levels of P_Al in α-Al₂O₃", "Capture at the (-2/-3) level of P_Al in α-Al₂O₃, alone and with a neighbouring defect", "Capture at the (-2/-3) level of defects on a site of Al in α-Al₂O₃", "Capture at the (-2/-3) level of P on a cation's site, in several hosts"], "method": "Every value is calculated by DFT, and not measured, in our plane-wave PAW DFT code. Each is under its method's name: the screened hybrid HSE06; DD-r²SCAN, which is r²SCAN with a share of 1/ε∞ = 0.322 of unscreened exact exchange; the middle-range hybrid HISS; or plain r²SCAN, whose gap is too narrow. The cell has 190 sites, on r²SCAN's lattice, with one mean-value k-point and smooth cutoffs centred on 510 eV (HSE06 and HISS) and 540 eV (DD-r²SCAN and r²SCAN). Each charge's start came from a search of many sites, shapes and spins in r²SCAN and HSE06. HSE06 relaxed those starts. To find two states that a downhill path joins, one charge's structure is then given the other charge and relaxed. Each method relaxed both states at those spins, and followed each along the line through the minima, with closed shells kept unpolarised. Lower electronic states were searched for at both minima's structures, and not at the other points. The points take a looser SCF tolerance than the default, which moved a test's energy by under 0.2 meV. Where the carrier leaves its orbital on the defect, the difference of the two curves is extended as a straight line. Levels have Kumagai and Oba's correction (Phys. Rev. B 89, 195205), and count from that method's own band edges. The ions beyond the cell are added, as a second vibration that a point charge displaces, to the relaxation energies, Huang–Rhys factors, light, barriers and cross-sections. Cross-sections follow Alkauskas, Yan and Van de Walle (Phys. Rev. B 90, 075202), on each method's anharmonic curves. All take HSE06's electron–phonon coupling with the bands within 26 meV of the edge, uncorrected for the cell's charge, and a point charge's Sommerfeld factor at HSE06's harmonic mean mass. That analysis is by our own code. There is no spin–orbit coupling, dispersion term, vibrational entropy or narrowing of the gap by vibrations.", "lab_check": {"result": "This kind missed most of the marks that were set before it was compared with measurements. Only its levels passed. The figures are HSE06's, mostly for Si, Ge and GaN, and no gate oxide or silicon nitride was checked.", "levels": "Passed in HSE06 and DD-r²SCAN, and missed in the other two. 55 of 57 were found, and missed by 0.13 eV on average (10% of the gap), and by up to 0.67. DD-r²SCAN's missed by 0.13, HISS's by 0.18 and r²SCAN's by 0.28. Differences within a host missed by 0.14 eV, which is 90% of their mean size, though those over 0.2 eV had the right sign in 93% of pairs. The only three in oxides (Ga₂O₃ and ZnO) were all about 0.4 eV too shallow (34 to 71% of their depth). HSE06's gaps of GaN and AlN are 8% too narrow, and the other hybrids' 5 to 16% too wide. Oxides' gaps may be further off.", "relaxation_energies": "Missed. 20 were too large by 0.17 eV on average (53% of the measured mean), as an offset and not a factor, and the other hybrids' were larger still. In GaN about 0.07 eV of that comes from how the measured ones are defined. Changes within a host were good to 28%, and those over 0.1 eV had the right sign in 96% of pairs. Ten phonon energies were 37% too low, largely as they leave out the ions beyond the cell.", "light": "Missed. All 16 energies were too low, by 0.45 eV on average (17%; DD-r²SCAN's missed by 12% and HISS's by 11%) and by up to 1.3 in ZnO, though changes over 0.2 eV within a host all had the right sign. Ten widths in GaN were within 11% on average, but their order was unreliable.", "cross_sections": "Missed badly. 30 of 44 got a value. The 16 that release under three times their relaxation energy were off by a median factor of 10, and by up to 10⁵. The other 14 were off by a median factor of about 6,000, and by up to 10¹⁰ or more, nearly all too low, as were all 7 at attractive centres.", "barriers": "Missed. The cross-sections' own had a value for only 11, which missed by 0.02 eV on average, or as much as their size. Of the 16 classical barriers on the curves, 8 were under 0.1 eV, and the rest were 0.12 to 2.3 eV. So a high barrier or a small cross-section here doesn't show that the real capture is slow."}, "known_error": "A random sample, of 69 levels of 25 defects, was repeated in HSE06 in a cell about twice as large, at one k-point. In gaps over 2 eV the levels moved by 0.3% of the gap on average, the relaxation energies by 1.5% of their mean and the barriers by 5% of theirs. In narrower gaps those were 1.3%, 7% and 27%, the last mostly in a few cases. Cross-sections typically moved under twofold, but at worst by over 10⁵ (in Ge). By the later, fuller set of those repeats, about one in nine distances between the minima, and one in seven Huang–Rhys factors, moved by 10% or more. Searching 26 crossings in all coordinates changed their barriers by about 20% of their mean, and lowered 5 by over 0.1 eV. In a small cell, VASP's HSE06 repeated 172 sums of the two relaxation energies to 0.3% of their mean in the wider gaps, and to 0.5% in the narrower. In one more it ended in another electronic state, and was 55% higher. A barrier that rests on an extended curve is rough. Searching 47 defects again, with three times the random moves, found a state that was over 0.1 eV lower at 5 of their 154 stable charges (3%), all in oxides.", "definitions": "Q is the mass-weighted distance along the straight line from the higher charge's minimum (x = 0) to the lower's (x = 1). A charge's relaxation energy is its energy at the other's structure above its own minimum. Its phonon energy is from the cell's curvature along Q about that minimum, and its Huang–Rhys factor counts the phonons in its relaxation. A barrier on the curves is the least classical energy at which the two states meet, with the carrier at its band's edge. Tunnelling or a crossing off the line can make a real activation energy far lower, and a repulsive centre's field adds to it. Marcus's is (released − λ)²/4λ, for the mean relaxation energy λ, where the two are within twofold. A capture is inverted if it releases more than the final charge's relaxation energy. Light's energies are vertical ones, between the level and that band's edge. They're given where they lie in the gap and both charges keep the carrier on the defect, and don't show that it glows. A width is at half height, for a Gaussian. It takes one vibration along the line for all those in the cell, and so is narrower than they would give wherever soft and stiff ones both take part. A cross-section is for direct capture by many phonons alone, into one final structure, and is the coefficient over √(3kT/m), with the density-of-states mass. It leaves out capture through excited or hydrogen-like states, other vibrations, Auger capture and light, so a real one can be far larger. The carrier is taken to be in its band, though many oxides trap holes by themselves. A host's atom between the sites, with an empty site beside it, has sometimes just swung aside by about 1 Å, with its bonds whole. A small v is a vacancy.", "notes_with_values_in_HSE06_unless_they_name_another_method": ["Some of these results are doubtful; see the notes after them."], "band_gap_eV": {"HSE06": 8.11, "DD-r²SCAN": 10.15, "HISS": 9.45, "r²SCAN": 7.15}, "level_above_valence_band_eV": {"HSE06": 7.25, "DD-r²SCAN": 8.18, "HISS": 7.84, "r²SCAN": 6.45}, "distance_between_the_minima_u½Å": {"HSE06": 3.02, "DD-r²SCAN": 2.98, "HISS": 2.97, "r²SCAN": 2.97}, "longest_move_of_an_atom_Å": {"HSE06": 0.36, "DD-r²SCAN": 0.37, "HISS": 0.36, "r²SCAN": 0.35}, "part_of_each_relaxation_energy_from_ions_beyond_the_cell_eV": 0.39, "states": [{"charge": -2, "net_spin_μB": 0, "structure_in_HSE06": "One P lies 0.84 Å from a 6-fold site of Al, with 3 O at 1.93 Å and 1 Al at 2.50 Å.", "relaxation_energy_eV": {"HSE06": 2.13, "DD-r²SCAN": 2.22, "HISS": 2.22, "r²SCAN": 2.09}, "phonon_energy_meV": {"HSE06": 42, "DD-r²SCAN": 44, "HISS": 44, "r²SCAN": 42}, "Huang_Rhys_factor": {"HSE06": 45.0, "DD-r²SCAN": 45.0, "HISS": 45.0, "r²SCAN": 44.0}}, {"charge": -3, "net_spin_μB": 1, "structure_in_HSE06": "One P lies 0.84 Å from a 6-fold site of Al, with 3 O at 1.87 to 2.38 Å and 1 Al at 2.31 Å. Of the host's other atoms, these have drawn apart: O–Al from 1.97 to 2.66 Å, Al–O from 1.97 to 2.62 Å and Al–O from 1.97 to 2.64 Å.", "relaxation_is_a_rough_one_from_an_extended_curve_in": "HSE06 and r²SCAN", "relaxation_energy_eV": {"HSE06": 2.43, "DD-r²SCAN": 2.61, "HISS": 2.63, "r²SCAN": 2.31}, "phonon_energy_meV": {"HSE06": 44, "DD-r²SCAN": 46, "HISS": 46, "r²SCAN": 44}, "Huang_Rhys_factor": {"HSE06": 50.0, "DD-r²SCAN": 52.0, "HISS": 52.0, "r²SCAN": 47.0}}], "electron_capture": {"reaction": "P_Al(-2) + e⁻ → P_Al(-3)", "centre": "repulsive", "energy_released_eV": {"HSE06": 0.86, "DD-r²SCAN": 1.97, "HISS": 1.6, "r²SCAN": 0.71}, "barrier_rests_on_an_extended_curve_in": "DD-r²SCAN and HISS", "barrier_on_the_curves_eV": {"DD-r²SCAN": 0.04}, "Marcus's_barrier_eV": {"HSE06": 0.22, "DD-r²SCAN": 0.02, "HISS": 0.07, "r²SCAN": 0.25}, "absorbed_light_that_frees_the_carrier_eV": {"HSE06": 2.99, "DD-r²SCAN": 4.19, "HISS": 3.82, "r²SCAN": 2.79}, "direct_multiphonon_cross_section_at_300_K_cm²": {"HSE06": 6.1e-23, "DD-r²SCAN": 8.1e-20, "HISS": 1.2e-20, "r²SCAN": 1.4e-23}, "its_range_among_the_hybrids_in_decades": 3.1, "in_HSE06": {"coupling_eV_per_u½Å": 0.014, "coupling_taken_at": "P_Al(-3)", "Sommerfeld_factor_at_300_K": 0.00023, "coefficient_at_300_K_cm³_per_s": 1.1e-15, "cross_section_cm²": {"150 K": "under 1e-24", "450 K": 1.4e-21}, "its_activation_energy_near_300_K_eV": 0.22}}, "hole_capture": {"reaction": "P_Al(-3) + h⁺ → P_Al(-2)", "centre": "attractive", "energy_released_eV": {"HSE06": 7.25, "DD-r²SCAN": 8.18, "HISS": 7.84, "r²SCAN": 6.45}, "barrier_rests_on_an_extended_curve_in": "HSE06 and r²SCAN", "barrier_on_the_curves_eV": {"HSE06": "over 2.5", "DD-r²SCAN": "over 2.5", "HISS": "over 2.5", "r²SCAN": "over 2.5"}, "Marcus's_barrier_eV": {"HSE06": "over 2.5", "DD-r²SCAN": "over 2.5", "HISS": "over 2.5", "r²SCAN": 2.05}, "emitted_light_eV": {"HSE06": 5.12, "DD-r²SCAN": 5.96, "HISS": 5.62, "r²SCAN": 4.36}, "its_width_at_0_K_eV": {"HSE06": 0.75, "DD-r²SCAN": 0.76, "HISS": 0.77, "r²SCAN": 0.74}, "doubts_on_the_cross_section": "In HSE06 the capture releases over three times its relaxation energy, where one vibration gives far too little, and other routes usually take over. An attractive centre often captures much faster through its hydrogen-like states.", "direct_multiphonon_cross_section_at_300_K_cm²": {"HSE06": "under 1e-24", "DD-r²SCAN": "under 1e-24", "HISS": "under 1e-24", "r²SCAN": "under 1e-24"}, "in_HSE06": {"coupling_eV_per_u½Å": 0.017, "coupling_taken_at": "P_Al(-3)", "Sommerfeld_factor_at_300_K": 46.0}}, "agreement_between_methods": {"the_level_lies": {"in the gap's upper half": "HSE06, DD-r²SCAN, HISS and r²SCAN"}, "the_lower_barrier_on_the_curves_is": {"the electron's": "HSE06, DD-r²SCAN, HISS and r²SCAN"}, "the_electron's_capture_is": {"not inverted": "HSE06, DD-r²SCAN, HISS and r²SCAN"}, "the_hole's_capture_is": {"inverted": "HSE06, DD-r²SCAN, HISS and r²SCAN"}, "range_of_λ_among_the_hybrids_as_percent_of_its_mean": 6}, "atoms_in_HSE06": {"orbital_that_takes_the_carrier": "By Löwdin's projections at x = 0.5 and one k-point, which can make like atoms differ, it has 61% on P1 (mostly p), 11% on O1 (mostly p), 6% on O3 (mostly p) and 5% on O2 (mostly p), and 1% on the half of the atoms that is furthest from the defect.", "bonds_and_near_distances_that_change_most_Å_from_-2_to_-3": ["O1–P1 1.926 → 2.383", "Al3–O1 1.922 → 1.835", "Al3–O4 2.116 → 2.191", "Al4–O3 1.922 → 1.853", "O1–Al2 1.828 → 1.770", "Al4–O5 2.116 → 2.174"], "columns": "atom | place at x = 0, in Å from the defect's middle | move to x = 1, in Å | moments at x = 0 and 1, in μB | Bader charges likewise", "nearest_atoms": ["P1 | 0.00 0.00 0.00 | 0.22 0.27 -0.08 | 0.00 0.50 | 0.61 -0.02", "O1 | -1.06 -1.61 0.06 | -0.06 -0.09 -0.02 | 0.00 0.08 | -1.63 -1.68", "O2 | -0.86 1.72 0.06 | -0.10 0.08 -0.01 | 0.00 0.06 | -1.63 -1.66", "O3 | 1.92 -0.12 0.06 | 0.10 -0.11 -0.03 | 0.00 0.08 | -1.63 -1.68", "Al1 | 0.00 0.00 2.50 | 0.03 0.03 -0.28 | 0.00 0.01 | 2.55 2.51", "Al2 | 0.01 -2.84 0.88 | -0.01 0.03 -0.05 | 0.00 0.01 | 2.59 2.59", "Al3 | -2.32 -1.33 -1.37 | 0.06 0.02 0.03 | 0.00 0.01 | 2.59 2.59", "Al4 | 2.31 -1.34 -1.37 | 0.00 -0.04 -0.02 | 0.00 0.01 | 2.59 2.59", "O4 | -3.19 -2.67 0.01 | -0.06 -0.03 0.01 | 0.00 0.00 | -1.72 -1.72", "O5 | 3.91 -1.43 0.01 | 0.06 -0.04 0.01 | 0.00 0.00 | -1.72 -1.72"]}, "curves_in_HSE06": {"columns": "x | Q in u½Å | the cell's energy in eV above its own minimum, of P_Al(-2) | of P_Al(-3). Brackets mark a point that the curve leaves out, as one charge's electrons are changing their state there or before it, and a dash one that wasn't obtained.", "points": ["-0.99 | -2.99 | 2.681 | –", "-0.78 | -2.34 | 1.456 | (3.360)", "-0.54 | -1.62 | 0.632 | (2.549)", "-0.28 | -0.83 | 0.155 | (2.079)", "0.00 | 0.00 | 0.000 | (1.848)", "0.25 | 0.75 | 0.117 | 1.165", "0.50 | 1.51 | 0.454 | 0.522", "0.75 | 2.26 | 0.998 | 0.130", "1.00 | 3.02 | 1.735 | 0.000", "1.26 | 3.80 | 2.688 | 0.138", "1.54 | 4.65 | 3.935 | 0.596", "1.83 | 5.52 | 5.440 | 1.399", "2.14 | 6.44 | (7.230) | 2.607"]}, "host_crystal": {"primitive_cell_Å": ["-4.7596 0.0000 0.0000", "2.3798 -4.1219 0.0000", "-2.3798 1.3740 4.3321"], "supercell_matrix": [[-2, -3, -1], [0, 2, -1], [3, 0, -1]], "nearest_image_Å": 12.7, "means_over_directions_in_r²SCAN": {"optical_permittivity": 3.1, "static_permittivity": 10.1, "mean_longitudinal_optical_phonon_meV": 108}, "masses_of_one_band_and_valley_in_HSE06": {"electron": {"density_of_states": 0.38, "harmonic_mean": 0.38}, "hole": {"density_of_states": 2.1, "harmonic_mean": 0.9}}}, "notes_on_the_results": {"notes_with_values_in_HSE06_unless_they_name_another_method": ["At the other charge's structure P_Al(-2) has a lower electronic state than the one whose values are given: by 0.06 eV in DD-r²SCAN (net spin 0 μB).", "P_Al(-3) is never the lowest charge (a negative U), by at least 0.08 eV: -2 and -4 are equal at 7.17 eV from the valence band's edge.", "In DD-r²SCAN and HISS the carrier changes its orbital on the defect between the minima. The curves keep to one orbital, so barriers beyond that change are less sure."]}, "run_times": ["HSE06 relaxation and search for lower electronic states in our DFT code, 3 runs (190 atoms): 17 to 18 s each on one H200.", "HSE06 in our DFT code: both charges' relaxations, the points of both curves, and the searches for lower electronic states (190 atoms): 178 s on one H200.", "HSE06 relaxation of the perfect supercell, and band edges in the primitive cell, in our DFT code (190 atoms): 22 s on one H200.", "HSE06 electron–phonon couplings with the band edges in our DFT code (190 atoms): 67 s on one H200.", "DD-r²SCAN in our DFT code: both charges' relaxations, the points of both curves, and the searches for lower electronic states (190 atoms): 218 s on one H200.", "DD-r²SCAN relaxation of the perfect supercell, and band edges in the primitive cell, in our DFT code (190 atoms): 14 s on one H200.", "HISS in our DFT code: both charges' relaxations, the points of both curves, and the searches for lower electronic states (190 atoms): 201 s on one H200.", "HISS relaxation of the perfect supercell, and band edges in the primitive cell, in our DFT code (190 atoms): 28 s on one H200.", "r²SCAN in our DFT code: both charges' relaxations, the points of both curves, and the searches for lower electronic states (190 atoms): 633 s on 32 vCPUs (Intel Xeon).", "r²SCAN relaxation of the perfect supercell, and band edges in the primitive cell, in our DFT code (190 atoms): 12 s on 32 vCPUs (AMD EPYC)."]}